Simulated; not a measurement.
{"formula": "TlMnRuO6", "space_group": "P312", "property": "magnetic ordering temperature, exchange couplings and magnons", "method": {"name": "r²SCAN linear response, with a classical Monte Carlo", "program": "The DFT code and UppASD 6.0.2"}, "notes": ["The spins are turned slightly, with all the electrons free to relax, and the energy is mapped on E = −Σ J e·e over pairs of unit vectors, so a positive J favours parallel spins.", "The Curie–Weiss temperature is much rougher than an ordering temperature, and can have the wrong sign where couplings compete.", "A coupling's neighbours are the number of such pairs that an atom of its first site has, on average.", "With the same couplings, quantum spins S would have mean-field and Curie–Weiss temperatures (S + 1)/S times as large as these classical ones.", "The values leave out spin–orbit coupling.", "The remaining notes are on the crystal's structure and ground state.", "The magnetic orders were compared without spin–orbit coupling, which is strong on Ru, and can change which is lowest.", "r²SCAN can choose the wrong magnetic order, or give one to a crystal that really has none."], "caution": "Some of these results are doubtful; see the notes after them.", "structure": {"cell": {"a": 5.04, "c": 4.729}, "sites": [["Tl", "1a", 0, 0, 0], ["Mn", "1d", "1/3", "2/3", 0.5], ["Ru", "1f", "2/3", "1/3", 0.5], ["O", "6l", 0.0074, 0.3721, 0.2786]], "relaxed_in": "r²SCAN", "starting_structure": "a calculated one from the Alexandria database"}, "values": {"neel_temperature_K": 65, "mean_field_temperature_K": 163, "curie_weiss_temperature_K": -225, "model_keeps_the_order": true, "magnon_bandwidth_meV": 49, "fastest_magnon_speed_km_per_s": 13, "mean_spins_with_what_they_induce_μB": {"Mn": 2.93, "Ru": 2.76}, "chief_couplings": [{"pair": "Mn–Ru", "distance_Å": 2.91, "neighbours": 3, "spins": "33% opposed", "J_meV": 2.2}, {"pair": "Mn–Ru", "distance_Å": 5.55, "neighbours": 2, "spins": "parallel", "J_meV": -1.3}, {"pair": "Mn–Ru", "distance_Å": 5.55, "neighbours": 4, "spins": "opposed", "J_meV": -0.7}, {"pair": "Mn–Ru", "distance_Å": 5.82, "neighbours": 2, "spins": "opposed", "J_meV": -4.5}, {"pair": "Mn–Ru", "distance_Å": 5.82, "neighbours": 1, "spins": "opposed", "J_meV": -3.3}, {"pair": "Ru–Ru", "distance_Å": 4.73, "neighbours": 2, "spins": "opposed", "J_meV": -4.5}, {"pair": "Ru–Ru", "distance_Å": 5.04, "neighbours": 6, "spins": "67% opposed", "J_meV": -11.4}, {"pair": "Ru–Ru", "distance_Å": 6.91, "neighbours": 6, "spins": "33% opposed", "J_meV": -1.5}, {"pair": "Ru–Ru", "distance_Å": 6.91, "neighbours": 6, "spins": "33% opposed", "J_meV": -0.2}, {"pair": "Mn–Mn", "distance_Å": 5.04, "neighbours": 2, "spins": "parallel", "J_meV": -1.9}, {"pair": "Mn–Mn", "distance_Å": 5.04, "neighbours": 4, "spins": "opposed", "J_meV": -1.4}]}, "ground_state": {"method": "r²SCAN", "program": "dft", "energy_above_hull_meV_per_atom": 0, "magnetic_order": "antiferromagnetic"}, "notes_on_the_results": {"notes": ["In this calculation it is an insulator. The moment on O (0.16 μB) counts as induced, and not as a spin. Induced moments are by Hirshfeld's partitioning.", "All of one atom's couplings add up to: Mn +16.1, Ru +43.8 meV. In such a sum each counts as positive where it favours this order. The model fades them out between 7 and 14 Å, and each sum is of the faded ones, though the chief couplings are given whole. Pairs that the crystal's symmetry relates have different couplings in this order, which no Heisenberg model on a rigid lattice would give. The couplings are therefore averaged, and then add up to: Mn +19.2, Ru +44.9 meV. In the model, parallel spins lie 46 meV per spin above this order, with the structure held.", "In the model this order is stable against every small turn, so no spiral, canting or other order lies lower. That is for the averaged couplings. With those that were calculated, a small turn lowers this order's energy. But the DFT code, with all the couplings that its k-mesh gives and none faded out, warned that the order is unstable. So it is doubtful that the order holds, though the model keeps it.", "Couplings that oppose this order cancel 40% of those that favour it. The Monte Carlo's figure is sensitive to errors in that share.", "The magnons are from linear spin-wave theory without anisotropy. The long waves' speed in the slowest direction couldn't be settled.", "The response is on a k-mesh of 147 points, with a smearing of 0.05 eV.", "Moments on 4d and 5d elements, here Ru, often shrink when they're turned far, which this model leaves out.", "For Cr, Mn, Fe and Ni, r²SCAN's couplings are usually too strong (judging by Alaei et al., arXiv:2504.15764). Classical spins order too low, which partly hides that in the temperature.", "The remaining notes are on the crystal's structure and ground state.", "In its magnetic order, a distortion shifts atoms by up to 0.01 Å, which is averaged out in the structure that is given.", "Without a U, the gap in r²SCAN of a compound with moments on an open d shell can be several times too narrow."]}, "run_times": {"this_property": ["r²SCAN single point (18 atoms, 81 k-points, spin-polarised, light settings): 10 s on 16 vCPUs (Intel Xeon).", "r²SCAN single point with exchange couplings (18 atoms, 147 k-points, spin-polarised): 3.0 min on 16 vCPUs (Intel Xeon).", "UppASD, classical Heisenberg Monte Carlo temperature scan with the model's ground state and spin waves (4 spins and 422 couplings per cell, supercells of some thousands of spins): 3.6 min on 2 vCPUs (AMD EPYC).", "Together these used 58 vCPU-minutes."]}}